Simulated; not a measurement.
{"formula": "N3H13S2O8", "space_group": "C2/c", "property": "spin–orbit splittings at the band edges", "method": {"name": "r²SCAN with spin–orbit coupling", "program": "dft", "known_error": "In our tests on 11 semiconductors with no atom heavier than tellurium, r²SCAN's split-off energies were typically 5% under the measured ones (in Carrier and Wei, arXiv:cond-mat/0403409), while its gaps are usually too narrow, and its spin splittings have had only one test against measurement (Sakano et al., arXiv:1205.3005)."}, "notes": ["The bands, and so the gap, were made self-consistent with spin–orbit coupling, with no atom moved.", "The crystal has an inversion, which with time reversal keeps every level twofold, so no band's spins are split.", "Coordinates of k are in the reciprocal axes of the conventional cell.", "The remaining notes are on the crystal's structure and ground state.", "In a crystal of molecules, the gap in r²SCAN+rVV10 was typically 35 to 45% narrower than by G₀W₀ in our tests."], "structure": {"cell": {"a": 15.307, "b": 5.698, "c": 9.961, "beta": 99.96}, "sites": [["N", "4e", 0, 0.2807, 0.25], ["N", "8f", 0.1937, 0.2928, 0.6468], ["H", "4a", 0, 0, 0], ["H", "8f", 0.0363, 0.3844, 0.324], ["H", "8f", 0.0445, 0.179, 0.2107], ["H", "8f", 0.1567, 0.3651, 0.561], ["H", "8f", 0.1875, 0.1126, 0.6422], ["H", "8f", 0.172, 0.3531, 0.7325], ["H", "8f", 0.2419, 0.1534, 0.3515], ["S", "8f", 0.1147, 0.2045, 0.9587], ["O", "8f", 0.0139, 0.1825, 0.9457], ["O", "8f", 0.1315, 0.4346, 0.8994], ["O", "8f", 0.1529, 0.1956, 0.1047], ["O", "8f", 0.1456, 0.0103, 0.8831]], "relaxed_in": "r²SCAN+rVV10", "starting_structure": "a calculated one from the Materials Project"}, "values": {"r²SCAN_gap_without_the_coupling_eV": 6.23, "r²SCAN_gap_with_the_coupling_eV": 6.23, "valence_top_at": "near k = (0.04, 0.21, 0)", "conduction_bottom_at": "Γ", "valence_spin_splitting_meV": 0, "valence_spin_splitting_coefficient_α_eV_Å": 0, "conduction_spin_splitting_meV": 0, "conduction_spin_splitting_coefficient_α_eV_Å": 0}, "ground_state": {"method": "r²SCAN+rVV10", "program": "dft", "energy_above_hull_meV_per_atom": 0, "magnetic_order": "none"}, "notes_on_the_results": {"notes": ["Without the coupling, neither edge is a threefold level that lies clear of the other bands, so no split-off energy is given."]}, "run_times": {"this_property": ["r²SCAN single point, 2 runs (52 atoms): 4 s (24 k-points) and 9 s (108 k-points) on 16 vCPUs (AMD EPYC).", "r²SCAN single point with band energies, 2 runs (52 atoms, 24 k-points): 6 s (bands at 13 k-points) and 36 s (bands at 79 k-points) on 16 vCPUs.", "r²SCAN+SOC single point with band energies (52 atoms, 24 k-points, with a search for the band edges over many further k-points): 22 s on 16 vCPUs (AMD EPYC).", "Together these used 21 vCPU-minutes."]}}